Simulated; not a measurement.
{"formula": "Ba2CoWO6", "space_group": "Fm-3m", "property": "Raman spectrum", "method": {"name": "harmonic modes at Γ, from force constants by displacements in r²SCAN+U", "program": "The DFT code, with our own scripts for the modes and their symmetries", "known_error": "In our tests on 11 magnets with a gap, ten of them with a U, half of 62 measured Raman lines were met within 1.2%, and nine in ten within 3.8%."}, "notes": ["Only a few kinds of bond are examined in naming a mode's motion, so it may also stretch others.", "The magnetic order has less symmetry than the atoms, and the modes are averaged over its domains, so any splitting that it causes is left out.", "Scattering by magnons is left out.", "The values leave out spin–orbit coupling.", "The remaining notes are on the crystal's structure and ground state.", "In our tests on oxides, the gap in r²SCAN with a U missed measured ones by 0.5 eV on average, and was about as often too wide as too narrow.", "r²SCAN+U can choose the wrong magnetic order, or give one to a crystal that really has none."], "values": {"lines_allowed_by_symmetry": 4, "strongest_line_cm-1": null, "strongest_line_percent_of_area": null, "strongest_line_efficiency_1e-9_per_cm_per_sr": null, "total_efficiency_1e-9_per_cm_per_sr": null, "lines": [{"frequency_cm-1": 120, "symmetry": "T2g", "kinetic_energy_and_motion": "Ba 100%"}, {"frequency_cm-1": 430, "symmetry": "T2g", "kinetic_energy_and_motion": "O 100%"}, {"frequency_cm-1": 548, "symmetry": "Eg", "kinetic_energy_and_motion": "O 100%; stretches W–O"}, {"frequency_cm-1": 812, "symmetry": "A1g", "kinetic_energy_and_motion": "O 100%; stretches W–O"}], "optical_modes_by_where_symmetry_allows_them": {"Raman": "A1g + Eg + 2T2g", "infrared": "4T1u", "neither Raman nor infrared": "T1g + T2u"}}, "structure": {"cell": {"a": 8.126}, "sites": [["Ba", "8c", 0.25, 0.25, 0.25], ["Co", "4a", 0, 0, 0], ["W", "4b", 0.5, 0.5, 0.5], ["O", "24e", 0.2627, 0, 0]], "relaxed_in": "r²SCAN+U (U = 2.3 eV on Co and 3 eV on W)", "starting_structure": "a measured one from the Crystallography Open Database"}, "measured": ["The measured highest Raman-active phonon that isn't an LO mode is 800 cm⁻¹, by Raman scattering (Liegeois-Duyckaerts and Tarte, Spectrochimica Acta Part A, 1974).", "A measured frequency includes anharmonicity, which a harmonic one leaves out, and a mode that the measurement doesn't see can lie higher."], "ground_state": {"method": "r²SCAN+U", "program": "dft", "energy_above_hull_meV_per_atom": 0, "magnetic_order": "antiferromagnetic"}, "notes_on_the_results": {"notes": ["The lines' areas aren't calculated. The DFT code gives a magnet's only in a GGA, and in PBEsol without a U this one has no gap, or almost none.", "A separate calculation of its harmonic spectrum, by frozen waves, found no imaginary mode at its own wavevectors."]}, "run_times": {"this_property": ["r²SCAN+U finite-difference Γ-point phonons with their ground state (20 atoms, 64 k-points, spin-polarised): 12 min on 16 vCPUs (AMD EPYC).", "PBEsol single point (20 atoms, 32 k-points, spin-polarised): 19 s on 4 vCPUs (AMD EPYC).", "Together these used 3.3 vCPU-hours."]}}